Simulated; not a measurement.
{"reaction": "InMe2Cl + HF → InMeFCl + CH4", "what": "Exchange of Me in chlorodimethylindium with HF, in the gas", "ligands": {"Me": "methyl"}, "about": "Each species is calculated as one uncharged molecule in vacuum, in its lowest form found, whatever its form in a real solid, liquid or vapour. Molecules are chosen to fill series, and some have never been made.", "series": ["Exchange of Me in MMe2Cl with HF, in the gas", "Exchange of Me in InMe2Z with HF, in the gas", "Exchange of Me in InMe2Cl with a co-reactant, in the gas"], "method": {"program": "The DFT code, in Gaussian basis sets, with all electrons and scalar relativity (X2C).", "structures": "Shapes, conformers and spins were searched with the learned potential OrbMol-v2. The lowest few of each spin were then relaxed in PBE0-D3(BJ), which also gave the harmonic vibrations. That used x2c-TZVPPall on C and H, and the energies' basis on other atoms.", "energies": "Single points on those structures, each with a search for lower electronic states, in x2c-TZVPPall (quadruple zeta from K on) with added diffuse functions, and with no counterpoise correction. Open shells are unrestricted, and so is a singlet where that lowers it. Each species has the spin that is lowest in ωB97M-V, which is the main method. ωB97M(2) is a double hybrid.", "CCSD(T)": "On restricted Hartree–Fock orbitals, in x2c-TZVPPall, plus MP2's change on going to x2c-QZVPPall with added diffuse functions. Hf to Hg instead have cc-pwCVTZ-PP and cc-pwCVQZ-PP, with core potentials. The valence is correlated, with any shells just under it, and the rest is frozen. It isn't extrapolated to a complete basis.", "thermal_terms": "An ideal gas at 1 bar, of rigid rotors with PBE0-D3(BJ)'s unscaled harmonic vibrations. The entropy of modes under about 100 cm⁻¹ is damped by Grimme's formula. Only one conformer counts, so entropies and free energies of floppy molecules are rough. All the methods share these terms, and the spin–orbit shift.", "charges_and_bond_orders": "Intrinsic charges and spin populations come from the DFT code's own form of intrinsic atomic orbitals, and bond orders are Wiberg–Mayer indices in similar orbitals.", "spin_orbit_coupling": "Its shift is that of self-consistent two-component PBE0, in a triple-zeta basis with spin–orbit core potentials on heavy atoms. A light degenerate radical has its first-order lowering instead, and a free F, Cl or Br atom has its hydride's shift plus that lowering (an atom's from the DFT code's built-in PBE atom)."}, "check_against_measurements": "This reaction counts as unchecked, as the check had too few cases like it. On 30 measured exchange enthalpies (nearly all the mean, per ligand, of replacing all of a centre's halides, methyls or hydrides with HF or water), ωB97M-V is off by a mean of 5 kJ/mol (11%), and passes the marks that were set beforehand.", "check_of_the_search": "Of 139 random reactions that were searched again, with 2.5 times the effort and other random starts, 0 of 263 species and 2 of 32 saddles came out over 4 kJ/mol lower. The largest fall in a barrier was 41 kJ/mol (13%). The reaction enthalpies moved by a mean of 0.1 kJ/mol (0.04%). That leaves out 1 whose repeat hadn't ended.", "products_less_reactants": {"enthalpy_at_298_K_kJ_per_mol": {"ωB97M-V": -81.3, "PBE0-D3(BJ)": -76.3, "r²SCAN-D4": -90.6, "ωB97M(2)": -82.9, "CCSD(T)": -75.2}, "agreement": "The 5 values agree on its sign. They span 15 kJ/mol, or 19% of ωB97M-V's.", "its_parts_kJ_per_mol": {"ωB97M-V electronic energy": -84.4, "spin–orbit shift": 0.3, "PBE0-D3(BJ) zero-point energy": 4.5, "heating to 298 K": -1.8}, "PBE0-D3(BJ)_entropy_at_298_K_J_per_mol_K": 0, "ωB97M-V_Gibbs_energy_at_1_bar_kJ_per_mol": {"298 K": -81, "500 K": -82, "700 K": -82}, "D3(BJ)_dispersion's_part_of_PBE0's_value_kJ_per_mol": 3.6}, "barrier": {"path": "One step, in the reactant's spin, in which one molecule of the co-reactant binds to the centre, and passes a hydrogen to the leaving ligand's donor atom. No other mechanism was searched, and one may be faster. Any complex of the two reactants isn't calculated here. Where a Lewis acid meets a base such as NH3 or H2O, the barrier from their complex can be higher by 100 kJ/mol or more.", "search": "It's the lowest found in 16 tries with the learned potential OrbMol-v2, refined in PBE0-D3(BJ). It was followed downhill to both sides in PBE0-D3(BJ) too.", "check_against_measurements": "This kind of step is unchecked, as the check had no such case. A check on 9 measured activation energies (of β-hydride elimination from alkyls of B, Al and Ga, and of the decay of SiH4, Si2H6 and GeH4) missed its marks, as only 5 gave a saddle in PBE0. With ωB97M-V added for such saddles, 9 of the same cases give one, and ωB97M-V is off by a mean of 10 kJ/mol (6.3%), and most on Si2H6, whose saddle lies under its products. Its changes between like molecules are 83% off, and too few are clear for a verdict.", "from_the_separate_reactants_to_the_saddle_without_tunnelling": {"enthalpy_at_298_K_kJ_per_mol": {"ωB97M-V": 27.1, "PBE0-D3(BJ)": 22.8, "r²SCAN-D4": 7.9, "ωB97M(2)": 30.8, "CCSD(T)": 37.6}, "agreement": "The 5 values agree on its sign. They span 30 kJ/mol, or 109% of ωB97M-V's.", "its_parts_kJ_per_mol": {"ωB97M-V electronic energy": 34.5, "spin–orbit shift": 0.3, "PBE0-D3(BJ) zero-point energy": -3.0, "heating to 298 K": -4.7}, "PBE0-D3(BJ)_entropy_at_298_K_J_per_mol_K": -131, "ωB97M-V_Gibbs_energy_at_1_bar_kJ_per_mol": {"298 K": 66, "500 K": 93, "700 K": 121}, "D3(BJ)_dispersion's_part_of_PBE0's_value_kJ_per_mol": -4.6}, "saddle_in_PBE0-D3(BJ)": {"imaginary_wavenumber_cm⁻¹": 1048, "breaking": [{"bond": "F–H", "length_Å": 1.155, "order": 0.37}, {"bond": "In–C", "length_Å": 2.337, "order": 0.43}], "forming": [{"bond": "C–H", "length_Å": 1.429, "order": 0.39}, {"bond": "In–F", "length_Å": 2.209, "order": 0.27}], "moving_hydrogen's_intrinsic_charge_e": 0.36, "centre's_intrinsic_charge_e": 1.14, "atoms_Å": "In 0.000 0.000 0.000; C 0.216 -1.591 1.393; H -0.742 -1.757 1.884; H 0.960 -1.326 2.143; H 0.522 -2.495 0.872; C 1.275 0.131 -1.954; H 1.085 0.173 -3.035; H 1.673 1.119 -1.712; H 2.040 -0.631 -1.806; Cl -0.583 2.197 0.527; F -1.185 -0.566 -1.776; H -0.096 -0.267 -2.016"}}, "rates": {"method": "Transition-state theory for this one path, with no tunnelling or recrossing, for a free precursor molecule in 100 Pa of the co-reactant. It's capped where the step or its reverse would outrun the collisions of hard spheres 5 Å across. Where the two bind by over about 90 kJ/mol, most of the precursor can be held as their complex, and reacts more slowly than this. It's the forward rate alone, in the high-pressure limit, so a small molecule at a reactor's pressure can be far slower, and a surface far faster. The rates aren't checked against measurements, and an error of 10 kJ/mol changes one 8-fold at 300 °C. The methods share their entropies, whose error can be tenfold too, and isn't in the spread.", "200 °C": {"log10_of_the_rate_per_s": {"ωB97M-V": 0.1, "PBE0-D3(BJ)": 0.6, "r²SCAN-D4": 2.2, "ωB97M(2)": -0.3, "CCSD(T)": -1.1}, "spread_across_methods_in_powers_of_ten": 3.3, "in_ωB97M-V": {"set_by": "the saddle", "ΔH_kJ_per_mol": 26, "log10_of_the_prefactor_of_exp(−ΔH/RT)_per_s": 3.0}}, "300 °C": {"log10_of_the_rate_per_s": {"ωB97M-V": 0.7, "PBE0-D3(BJ)": 1.0, "r²SCAN-D4": 2.4, "ωB97M(2)": 0.3, "CCSD(T)": -0.3}, "spread_across_methods_in_powers_of_ten": 2.7, "in_ωB97M-V": {"set_by": "the saddle", "ΔH_kJ_per_mol": 26, "log10_of_the_prefactor_of_exp(−ΔH/RT)_per_s": 3.1}}, "400 °C": {"log10_of_the_rate_per_s": {"ωB97M-V": 1.1, "PBE0-D3(BJ)": 1.4, "r²SCAN-D4": 2.5, "ωB97M(2)": 0.8, "CCSD(T)": 0.2}, "spread_across_methods_in_powers_of_ten": 2.3, "in_ωB97M-V": {"set_by": "the saddle", "ΔH_kJ_per_mol": 27, "log10_of_the_prefactor_of_exp(−ΔH/RT)_per_s": 3.1}}}, "species": [{"species": "InMe2Cl", "name": "chlorodimethylindium", "formula": "C2H6ClIn", "spin": "singlet", "starts_relaxed": {"by the learned potential": 16, "by DFT, until clearly higher": 1}, "in_PBE0-D3(BJ)": {"bonds_to_the_centre": [{"ligand": "Me", "count": 2, "distances_Å": {"In–C": 2.135}, "bond_order": 0.86, "relaxed_force_constant_N_per_m": 200, "ligand's_intrinsic_charge_e": -0.28}, {"ligand": "Cl", "count": 1, "distances_Å": {"In–Cl": 2.374}, "bond_order": 0.84, "relaxed_force_constant_N_per_m": 171, "ligand's_intrinsic_charge_e": -0.45}], "angles_degrees": {"C–In–C": [140], "C–In–Cl": [110]}, "centre's_charge_e": {"intrinsic": 1.01, "Bader": 1.32}, "dipole_moment_D": 3.81, "highest_filled_level_eV": -7.59, "orbital_gap_eV": 6.36, "zero_point_energy_kJ_per_mol": 189.0, "entropy_at_298_K_J_per_mol_K": 370, "strongest_harmonic_infrared_bands_[cm⁻¹,km/mol]": [[331, 58], [542, 35], [733, 39], [755, 73], [3064, 14]], "atoms_Å": "In 0.000 0.000 0.000; C -0.372 -1.529 1.442; H -1.445 -1.584 1.624; H 0.118 -1.252 2.375; H -0.007 -2.501 1.113; C 0.916 0.268 -1.910; H 0.179 0.696 -2.589; H 1.737 0.978 -1.806; H 1.292 -0.667 -2.320; Cl -0.890 2.062 0.768"}}, {"species": "HF", "name": "hydrogen fluoride", "formula": "HF", "smiles": "F", "spin": "singlet"}, {"species": "InMeFCl", "name": "chlorofluoro(methyl)indium", "formula": "CH3ClFIn", "spin": "singlet", "starts_relaxed": {"by the learned potential": 24, "by DFT, until clearly higher": 3}, "in_PBE0-D3(BJ)": {"bonds_to_the_centre": [{"ligand": "Me", "count": 1, "distances_Å": {"In–C": 2.123}, "bond_order": 0.89, "relaxed_force_constant_N_per_m": 206, "ligand's_intrinsic_charge_e": -0.24}, {"ligand": "F", "count": 1, "distances_Å": {"In–F": 1.948}, "bond_order": 0.61, "relaxed_force_constant_N_per_m": 322, "ligand's_intrinsic_charge_e": -0.61}, {"ligand": "Cl", "count": 1, "distances_Å": {"In–Cl": 2.317}, "bond_order": 0.91, "relaxed_force_constant_N_per_m": 208, "ligand's_intrinsic_charge_e": -0.38}], "angles_degrees": {"C–In–Cl": [129], "C–In–F": [122], "Cl–In–F": [109]}, "centre's_charge_e": {"intrinsic": 1.23, "Bader": 1.58}, "dipole_moment_D": 4.13, "highest_filled_level_eV": -8.75, "orbital_gap_eV": 6.99, "zero_point_energy_kJ_per_mol": 100.9, "entropy_at_298_K_J_per_mol_K": 358, "strongest_harmonic_infrared_bands_[cm⁻¹,km/mol]": [[128, 22], [362, 49], [589, 93], [738, 27], [761, 39]], "atoms_Å": "In 0.000 0.000 0.000; C -0.940 -1.373 1.317; H -1.792 -1.819 0.805; H -1.287 -0.843 2.202; H -0.228 -2.149 1.590; F 1.577 -0.490 -1.034; Cl -0.564 2.194 -0.488"}}, {"species": "CH4", "name": "methane", "formula": "CH4", "smiles": "C", "spin": "singlet"}], "run_times": ["search over shapes, conformers and spins, with the learned potential OrbMol-v2, 4 runs (2 to 10 atoms): 10 to 31 s each on 4 vCPUs (AMD EPYC).", "PBE0-D3(BJ) relaxations and vibrations, in the DFT code, 4 runs (2 to 10 atoms): 4 to 201 s each on 4 vCPUs (AMD EPYC).", "single points in four functionals, with PBE0's charges and bond orders, in the DFT code, 5 runs (2 to 12 atoms): 9 to 121 s each on 4 vCPUs (AMD EPYC).", "PBE0 single points without and with spin–orbit coupling, in the DFT code, 5 runs (2 to 12 atoms): 3 to 14 s each on 4 vCPUs (AMD EPYC).", "CCSD(T) in a triple-zeta basis, and MP2 in a quadruple-zeta one, in the DFT code, 2 runs (10 to 12 atoms): 30 to 76 s each on 16 vCPUs (AMD EPYC).", "CCSD(T) in a triple-zeta basis, and MP2 in a quadruple-zeta one, in the DFT code, 2 runs (2 to 5 atoms): 3 to 5 s each on 4 vCPUs (AMD EPYC).", "CCSD(T) in a triple-zeta basis, and MP2 in a quadruple-zeta one, in the DFT code (7 atoms): 30 s on 8 vCPUs (AMD EPYC).", "search for the saddle point, with the learned potential OrbMol-v2 (12 atoms): 106 s on 4 vCPUs (AMD EPYC).", "PBE0-D3(BJ) saddle search and vibrations, in the DFT code (12 atoms): 473 s on 4 vCPUs (AMD EPYC)."]}